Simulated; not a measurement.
{"conductor": "Mo (bcc)", "grain_boundary": "asymmetric 52.2° boundary (3 -4 0)/(2 -11 10) (Σ75)", "guest": "N", "series": ["N at the asymmetric 52.2° boundary (3 -4 0)/(2 -11 10) (Σ75) of Mo (bcc)", "1.34 guests per nm² at the asymmetric 52.2° boundary (3 -4 0)/(2 -11 10) (Σ75) of Mo (bcc)"], "method_of_the_energies": "Plane-wave PAW DFT in our DFT code, at 0 K, without vibrations or spin–orbit coupling. The periodic cell has 298 atoms, and two boundaries about 16 Å apart, which an inversion makes alike. r²SCAN relaxed its atoms (to 0.015 eV/Å, on a coarser mesh, and without the program's test for saddles) and its third vector. The energies are single points on a mesh of 14 k-points in the whole zone, in a single layer along the normal, with a Gaussian smearing of 0.15 eV extrapolated to none, and with the search for lower electronic states on. Those in PBEsol and RPBE are on r²SCAN's structures, scaled evenly to each method's own bulk volume. The plane waves fade out smoothly around 540 eV in r²SCAN, 510 eV in PBEsol and 510 eV in RPBE. The segregation energy is the mean cost of moving a guest to the boundary from the perfect crystal, so a negative one favours the boundary. In the perfect crystal the guest has the lowest of 2 forms that r²SCAN relaxed, in holes that a learned potential proposed or in an atom's place. That cell is fixed, and has 144 sites and 64 k-points. Any of the host's atoms that are gained or lost count at the bulk's energy. The clean boundary has the same cutoffs and k-points.", "method_of_the_resistance": "Landauer transmission at zero bias between two semi-infinite perfect crystals, from plane-wave PAW DFT in our DFT code, in r²SCAN, PBEsol and LAK (the meta-GGA of Lebeda, Aschebrock and Kümmel), all on one structure. The junction's potential comes from a slab of 438 atoms, with about 15 Å or more of each crystal, k-points that span 38 Å or more, a Gaussian smearing of 0.1 eV and no search for lower electronic states. Each crystal's potential comes from a bulk run of its own. The plane waves fade out smoothly around 540 eV in r²SCAN, 510 eV in PBEsol and 570 eV in LAK. The conductance per area, G, is averaged over the electrons' energies at 300 K, with the atoms at rest, and is summed over 32 inequivalent k-points in r²SCAN, on a fixed mesh of 10×6. With G₁ and G₂ the perfect crystals' ballistic conductances, the specific resistance is 1/G − (1/G₁ + 1/G₂)/2, a formula that takes the arriving electrons' directions to be randomised. 1 fΩ m² is 10⁻¹⁵ Ω m². The junction is one boundary of the periodic cell, cut midway to the next on each side, and not relaxed again. The program's second, refined self-consistent run was left out.", "structure_found_by": "The clean boundary is the lowest that r²SCAN relaxed after a search on learned potentials. Each of its repeats was given 2 guests. 2 independent searches, and one more from their best, made 3,527 trials on the learned NEP89 and PET-MAD-XS, many with annealing, that varied the guests' places and the host's atoms. The learned PET-MAD ranked the best, and another learned potential annealed the lowest again, which led to this form. r²SCAN relaxed 8 candidates, and this is the lowest that ended soundly, as the relaxation's mesh ranked them. No larger repeat was tried, and the search kept the boundary to a layer about 10 Å thick. The host could rebuild, so the added resistance includes any change of the host's own form, and the segregation energy any gain that the clean boundary's search had missed.", "tests": "For three lone O and C atoms at such boundaries in Ru and Cu, finer meshes at the boundary changed the segregation energy by at most 0.025 eV (2.5%). A finer sum over k-points, with 15 Å of each crystal in place of 11, changed the added resistance by at most 3% of itself. Thicker grains weren't tested with a guest. Without one, grains about 1.7 times as thick changed the resistance by 7% in MoSi2, by 4% in Cu and by under 2% in seven other conductors. On 15 ordered grain boundaries in 11 conductors, 25 Å of each crystal in the slab changed the resistance by at most 0.5%. As a second code, SIESTA with TBtrans repeated 21 of our smaller general boundaries and faults in PBEsol, on the same structures and by the same formula. Of those, 9 had guests, and all were drawn at random. Our DFT code's whole resistance differed from SIESTA's by a median 0.9%, and by at most 19%.", "lab_check": "We found no usable measurement of what a known amount of an impurity adds to a boundary's resistance. On elemental metals' clean boundaries this method missed its lab check, as in earlier studies, since real polycrystals resisted up to several times as much. These energies haven't been compared with measurements.", "geometry": {"chosen": "At random, from the boundaries with unlike planes on the two sides that fit a small periodic cell, are turned by over 15° and lie over 10° from a symmetric one, leaving out those near Σ3 to Σ11. It stands for a general boundary, but isn't a draw from a real film's.", "lower grain": {"plane": "(3 -4 0)", "along_x": "[0 0 -1]"}, "upper grain": {"plane": "(2 -11 10)", "along_x": "[-1 -2 -2]"}, "disorientation_deg": 52.2, "that_smallest_equivalent_rotation's_axis_from_the_boundary's_normal_deg": 90, "sigma": 75, "largest_strain_of_either_grain_in_the_plane_percent": 0.0, "r²SCAN_lattice_constants_A": [3.151, 3.151, 3.151]}, "guests_per_nm2": 1.34, "segregation_energy_eV": {"r²SCAN": -2.13, "PBEsol": -2.11, "RPBE": -1.97}, "resistance": {"r²SCAN": {"specific_resistance_fOhm_m2": 1.01, "conductance_per_fOhm_m2": 0.5389, "perfect_crystal's_ballistic_conductance_per_fOhm_m2": {"lower grain": 1.19, "upper grain": 1.17}, "percent_of_channels_reflected": {"lower grain": 54.6, "upper grain": 53.9}, "percent_that_must_reflect_for_want_of_a_channel_at_the_same_wavevector_of_this_cell": {"lower grain": 6.0, "upper grain": 4.0}, "change_in_the_resistance_on_every_other_k_point_percent": -0.2}, "PBEsol": {"specific_resistance_fOhm_m2": 0.965, "conductance_per_fOhm_m2": 0.5595, "perfect_crystal's_ballistic_conductance_per_fOhm_m2": {"lower grain": 1.22, "upper grain": 1.21}, "percent_of_channels_reflected": {"lower grain": 54.3, "upper grain": 53.6}, "percent_that_must_reflect_for_want_of_a_channel_at_the_same_wavevector_of_this_cell": {"lower grain": 5.0, "upper grain": 4.0}, "change_in_the_resistance_on_every_other_k_point_percent": -0.2}, "LAK": {"specific_resistance_fOhm_m2": 1.06, "conductance_per_fOhm_m2": 0.5146, "perfect_crystal's_ballistic_conductance_per_fOhm_m2": {"lower grain": 1.15, "upper grain": 1.13}, "percent_of_channels_reflected": {"lower grain": 55.1, "upper grain": 54.4}, "percent_that_must_reflect_for_want_of_a_channel_at_the_same_wavevector_of_this_cell": {"lower grain": 6.0, "upper grain": 4.0}, "change_in_the_resistance_on_every_other_k_point_percent": 0.0}}, "its_range_across_methods_as_percent_of_their_mean": 9.7, "resistivity_that_one_such_boundary_across_a_line_every_10_nm_would_add_uOhm_cm": {"r²SCAN": 10.1, "PBEsol": 9.65, "LAK": 10.6}, "the_clean_boundary": {"r²SCAN_energy_J_m2": 2.03, "specific_resistance_fOhm_m2": {"r²SCAN": 0.945, "PBEsol": 0.906, "LAK": 0.999}}, "added_resistance": {"fOhm_m2": {"r²SCAN": 0.062, "PBEsol": 0.059, "LAK": 0.064}, "as_percent_of_the_clean": {"r²SCAN": 6.5, "PBEsol": 6.5, "LAK": 6.5}, "agreement": "Every method has the resistance rise.", "fOhm_m2_on_every_other_k_point": {"r²SCAN": 0.063, "PBEsol": 0.057, "LAK": 0.066}}, "the_boundary": {"about": "In r²SCAN, against the perfect crystal with as many atoms. An atom is disturbed if its dozen or so nearest neighbours lie, as a root mean square, over 0.27 Å from their places on either side. Those counts, the distances and the holes are of the host's atoms alone. A guest's neighbours reach to 1.25 times its shortest bond to another element, allowing for the atoms' sizes.", "guests": [{"height_over_the_boundary's_plane_A": 0.7, "neighbours_A": [["Mo", 2.05], ["Mo", 2.19], ["Mo", 2.2], ["Mo", 2.23], ["Mo", 2.24], ["Mo", 2.29]], "Voronoi_volume_A3": 11.3, "Bader_charge_e": -1.47}, {"height_over_the_boundary's_plane_A": -0.7, "neighbours_A": [["Mo", 2.03], ["Mo", 2.04], ["Mo", 2.11], ["Mo", 2.12], ["Mo", 2.12]], "Voronoi_volume_A3": 11.3, "Bader_charge_e": -1.49}], "the_guest_in_the_bulk": {"sort": "an added atom", "neighbours_A": [["Mo", 1.94], ["Mo", 1.94], ["Mo", 2.18], ["Mo", 2.18], ["Mo", 2.18], ["Mo", 2.18]], "Voronoi_volume_A3": 9.2, "Bader_charge_e": -1.55}, "with_the_guests": {"repeat's_area_A2": 148.9, "excess_volume_A3_per_A2": 0.28, "disturbed_atoms_per_nm2": 33.6, "thickness_of_their_layer_A": 6.1, "change_in_pairs_within_3.8_A_per_nm2": {"Mo–Mo": -8.7}, "shortest_distances_A": {"Mo–Mo": {"here": 2.45, "in_the_bulk": 2.73}}, "roomiest_hole's_distance_to_its_atoms_A": {"here": 2.27, "in_the_bulk": 1.76}}, "clean": {"repeat's_area_A2": 148.9, "excess_volume_A3_per_A2": 0.23, "disturbed_atoms_per_nm2": 31.6, "thickness_of_their_layer_A": 5.2, "change_in_pairs_within_3.8_A_per_nm2": {"Mo–Mo": -7.4}, "shortest_distances_A": {"Mo–Mo": {"here": 2.39, "in_the_bulk": 2.73}}, "roomiest_hole's_distance_to_its_atoms_A": {"here": 2.23, "in_the_bulk": 1.76}}}, "structure": {"repeat_in_the_plane_A": [[9.4523, 0.0, 0.0], [-3.1508, 15.7539, 0.0]], "lower_crystal": {"fills_the_heights_below_A": -0.158, "vectors_A": [[-3.1508, 0.0, 0.0], [0.0, -15.7539, 0.0], [1.5754, -2.2055, 0.3151]], "atoms_A": [["Mo", 1.575, 7.877, 0.0]]}, "atoms_between_A": [["Mo", 4.723, 7.88, -0.004], ["Mo", -1.575, 7.877, 0.0], ["Mo", 1.579, 7.874, 0.004], ["Mo", 3.18, 5.671, 0.301], ["Mo", 0.03, 5.671, 0.304], ["Mo", 6.328, 5.669, 0.313], ["Mo", 1.611, 3.466, 0.612], ["Mo", 4.759, 3.467, 0.617], ["Mo", 7.908, 3.461, 0.619], ["Mo", 0.012, 1.248, 0.929], ["Mo", 3.169, 1.247, 0.933], ["Mo", 6.311, 1.253, 0.937], ["Mo", -1.592, 14.805, 1.268], ["Mo", 4.703, 14.807, 1.273], ["Mo", 1.555, 14.81, 1.282], ["Mo", -0.039, 12.625, 1.586], ["Mo", 6.261, 12.619, 1.593], ["Mo", 3.107, 12.619, 1.599], ["Mo", -1.615, 10.406, 1.886], ["Mo", 1.543, 10.407, 1.899], ["Mo", 4.689, 10.411, 1.903], ["Mo", 0.005, 8.188, 2.183], ["Mo", 6.289, 8.176, 2.213], ["Mo", 3.151, 8.183, 2.215], ["Mo", 7.922, 5.983, 2.519], ["Mo", 1.612, 5.971, 2.531], ["Mo", 4.761, 5.987, 2.534], ["Mo", 0.058, 3.78, 2.791], ["Mo", 3.205, 3.797, 2.801], ["Mo", 6.355, 3.807, 2.817], ["Mo", 1.612, 1.552, 3.092], ["Mo", 7.901, 1.55, 3.116], ["Mo", 4.766, 1.567, 3.118], ["Mo", 6.25, 15.107, 3.493], ["Mo", -0.041, 15.102, 3.525], ["Mo", 3.094, 15.111, 3.527], ["Mo", -1.656, 12.941, 3.804], ["Mo", 4.647, 12.963, 3.813], ["Mo", 1.496, 12.977, 3.83], ["Mo", -0.08, 10.769, 4.05], ["Mo", 6.211, 10.738, 4.082], ["Mo", 3.069, 10.731, 4.085], ["Mo", -1.586, 8.498, 4.312], ["Mo", 1.607, 8.458, 4.391], ["Mo", 4.714, 8.499, 4.41], ["Mo", 0.063, 6.234, 4.756], ["Mo", 3.228, 6.28, 4.782], ["Mo", 6.4, 6.258, 4.838], ["Mo", 8.014, 4.072, 5.002], ["Mo", 1.696, 4.071, 5.02], ["Mo", 4.838, 4.117, 5.025], ["Mo", 0.133, 1.866, 5.172], ["Mo", 3.276, 1.885, 5.185], ["Mo", 6.401, 1.894, 5.209], ["Mo", -1.742, 15.4, 5.739], ["Mo", 4.518, 15.362, 5.861], ["Mo", 1.387, 15.398, 5.998], ["Mo", 6.11, 13.307, 6.099], ["Mo", 2.916, 13.249, 6.107], ["Mo", -0.224, 13.264, 6.159], ["Mo", 1.396, 11.04, 6.202], ["Mo", 4.556, 11.092, 6.209], ["Mo", -1.776, 11.053, 6.227], ["Mo", -0.079, 8.814, 6.304], ["Mo", 6.293, 8.626, 6.507], ["Mo", 3.158, 8.83, 6.607], ["N", 6.56, 6.576, 6.929], ["Mo", 1.591, 6.365, 7.071], ["Mo", 8.195, 1.888, 7.227], ["Mo", 6.664, 4.48, 7.231], ["Mo", 3.449, 4.214, 7.252], ["Mo", 4.554, 6.618, 7.256], ["Mo", 1.973, 1.869, 7.276], ["Mo", 0.243, 4.116, 7.283], ["Mo", 5.167, 2.196, 7.367], ["Mo", -1.026, 6.72, 7.751], ["N", 2.824, 7.429, 8.318], ["Mo", 1.208, 8.926, 8.391], ["Mo", -1.532, 9.559, 8.435], ["Mo", 2.711, 11.143, 8.467], ["Mo", 5.302, 10.216, 8.467], ["Mo", 4.26, 13.28, 8.498], ["Mo", 6.847, 12.451, 8.52], ["Mo", 0.022, 11.757, 8.521], ["Mo", 1.54, 13.976, 8.605], ["Mo", -1.093, 14.749, 8.621], ["Mo", 5.742, 15.457, 8.743], ["Mo", 6.219, 0.35, 8.984], ["Mo", 3.517, 1.085, 9.23], ["Mo", 0.745, 1.97, 9.434], ["Mo", 7.599, 2.775, 9.459], ["Mo", 5.012, 3.446, 9.582], ["Mo", 2.339, 4.115, 9.593], ["Mo", -0.241, 4.946, 9.72], ["Mo", 6.579, 5.645, 9.84], ["Mo", 3.996, 6.344, 9.867], ["Mo", 1.449, 7.004, 10.105], ["Mo", -1.156, 7.816, 10.241], ["Mo", 5.702, 8.505, 10.299], ["Mo", 3.137, 9.292, 10.457], ["Mo", 0.506, 10.073, 10.602], ["Mo", -2.129, 10.788, 10.667], ["Mo", 4.704, 11.518, 10.693], ["Mo", 2.073, 12.283, 10.779], ["Mo", -0.582, 13.0, 10.827], ["Mo", 6.245, 13.734, 10.885], ["Mo", 3.615, 14.455, 10.989], ["Mo", 0.951, 15.15, 11.125], ["Mo", 1.448, 0.13, 11.262], ["Mo", 8.243, 0.862, 11.376], ["Mo", 5.622, 1.593, 11.488], ["Mo", 2.975, 2.328, 11.624], ["Mo", 0.328, 3.087, 11.754], ["Mo", 7.167, 3.823, 11.835], ["Mo", 4.534, 4.535, 11.933], ["Mo", 1.938, 5.275, 12.037], ["Mo", -0.682, 6.021, 12.162], ["Mo", 6.15, 6.748, 12.251], ["Mo", 3.552, 7.487, 12.372], ["Mo", 0.954, 8.226, 12.497], ["Mo", -1.666, 8.981, 12.611], ["Mo", 5.187, 9.712, 12.699], ["Mo", 2.584, 10.458, 12.79], ["Mo", -0.056, 11.212, 12.908], ["Mo", 6.758, 11.954, 12.983], ["Mo", 4.139, 12.674, 13.068], ["Mo", 1.501, 13.403, 13.166], ["Mo", -1.142, 14.14, 13.267], ["Mo", 5.669, 14.862, 13.366], ["Mo", 3.028, 15.585, 13.482], ["Mo", 3.548, 0.565, 13.595], ["Mo", 0.901, 1.294, 13.702], ["Mo", 7.714, 2.023, 13.82], ["Mo", 5.09, 2.76, 13.923], ["Mo", 2.466, 3.494, 14.036], ["Mo", -0.159, 4.233, 14.142], ["Mo", 6.666, 4.968, 14.24], ["Mo", 4.057, 5.704, 14.346], ["Mo", 1.446, 6.443, 14.457], ["Mo", -1.172, 7.184, 14.569], ["Mo", 5.666, 7.923, 14.672], ["Mo", 3.061, 8.668, 14.777], ["Mo", 0.446, 9.412, 14.893], ["Mo", 7.269, 10.147, 14.993], ["Mo", 4.649, 10.889, 15.093], ["Mo", 2.029, 11.625, 15.198], ["Mo", -0.601, 12.359, 15.294], ["Mo", 6.22, 13.089, 15.402], ["Mo", 3.586, 13.821, 15.498], ["Mo", 0.947, 14.55, 15.608], ["Mo", -1.69, 15.276, 15.715]], "upper_crystal": {"fills_the_heights_above_A": 15.767, "vectors_A": [[-9.4523, 0.0, 0.0], [3.1508, -15.7539, 0.0], [-2.6256, 0.7352, 0.105]], "atoms_A": [["Mo", 1.461, -0.477, 15.715]]}}, "run_times": ["search for the boundary's low forms, on the learned potentials NEP89, PET-MAD-XS and PET-MAD, 3 runs: 4,706 to 4,785 s each on 32 vCPUs (AMD EPYC).", "anneals by molecular dynamics, and relaxations with a learned potential, and not DFT (298 atoms): 829 s on one shared H100.", "r²SCAN relaxation of a form of the boundary, in our DFT code, 8 runs (298 atoms): 24 to 40 s each on one H100.", "r²SCAN single points of the grains' perfect crystals, in our DFT code, 2 runs (1 atoms): 7 to 11 s each on one H200.", "r²SCAN relaxation of the clean boundary, in our DFT code (294 atoms): 13 s on one H200.", "relaxations of the guest in the perfect crystal's holes, on the learned potential PET-MAD (145 atoms): 68 s on 32 vCPUs (AMD EPYC).", "r²SCAN relaxation of the guest in the perfect crystal, in our DFT code, 2 runs (144 to 145 atoms): 19 to 27 s each on one H200.", "r²SCAN single point of the perfect supercell, in our DFT code, 2 runs (144 atoms): 8 to 79 s each on one H200.", "r²SCAN single point of the guest in the perfect crystal, in our DFT code (145 atoms): 93 s on one H200.", "PBEsol relaxation of the bulk, in our DFT code (1 atoms): 7 s on 16 vCPUs (AMD EPYC).", "PBEsol single point of the guest in the perfect crystal, in our DFT code (145 atoms): 67 s on one H200.", "PBEsol single point of the perfect supercell, in our DFT code (144 atoms): 38 s on one H200.", "RPBE relaxation of the bulk, in our DFT code (1 atoms): 9 s on 16 vCPUs (AMD EPYC).", "RPBE single point of the guest in the perfect crystal, in our DFT code (145 atoms): 68 s on one H200.", "RPBE single point of the perfect supercell, in our DFT code (144 atoms): 38 s on one H200.", "r²SCAN single point of the bicrystal with its guests, in our DFT code (298 atoms): 176 s on one H100.", "PBEsol single point of the bicrystal with its guests, in our DFT code (298 atoms): 101 s on one H100.", "PBEsol single points of the grains' perfect crystals, in our DFT code (1 atoms): 12 s on one H200.", "RPBE single point of the bicrystal with its guests, in our DFT code (298 atoms): 98 s on one H100.", "RPBE single points of the grains' perfect crystals, in our DFT code (1 atoms): 12 s on one H200.", "r²SCAN single point of the bicrystal, in our DFT code (294 atoms): 154 s on one H200.", "PBEsol single point of the bicrystal, in our DFT code (294 atoms): 83 s on one H200.", "RPBE single point of the bicrystal, in our DFT code (294 atoms): 97 s on one H100.", "r²SCAN transmission in our DFT code (438 atoms): 866 s on one H100.", "PBEsol transmission in our DFT code (438 atoms): 772 s on one H100.", "LAK transmission in our DFT code (438 atoms): 1,035 s on one H100.", "r²SCAN transmission in our DFT code (436 atoms): 521 s on one H200.", "PBEsol transmission in our DFT code (436 atoms): 451 s on one H200.", "LAK transmission in our DFT code (436 atoms): 591 s on one H200.", "r²SCAN relaxation of the boundary with its guests taken out again, in our DFT code (294 atoms): 31 s on one H100."]}